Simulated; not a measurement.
{"formula": "NiIrZn2", "space_group": "P4/mmm", "property": "electron–phonon coupling and superconductivity", "method": {"name": "Harmonic phonons and their coupling to the electrons by linear response in PBEsol, with spin–orbit coupling, and then the isotropic Eliashberg equations, with an assumed μ* of 0.13, the conventional value (arXiv:cond-mat/9604124), which we take at the phonons' root mean square energy", "program": "dft", "known_error": "In our tests on 11 heavy superconductors it gave 0.4 to 3.4 times the measured transition temperatures, and typically 0.8 times."}, "notes": ["The mesh of phonons stands for a supercell 12 Å wide. The electrons' smearing of 0.4 eV, with which the phonons were calculated, can hide a weak charge-density wave. For the sums over the Fermi surface, the phonons and their coupling were interpolated onto a much denser mesh.", "A transition temperature of zero means that none was found down to 0.1 K.", "It's in PBEsol since we don't run r²SCAN's linear response with spin–orbit coupling."], "caution": "Some of these results are doubtful; see the notes after them.", "structure": {"cell": {"a": 4.075, "c": 3.056}, "sites": [["Ni", "1a", 0, 0, 0], ["Ir", "1c", 0.5, 0.5, 0], ["Zn", "2e", 0, 0.5, 0.5]], "relaxed_in": "r²SCAN", "starting_structure": "a calculated one from the Alexandria database"}, "values": {"electron_phonon_coupling_lambda": 0.13, "lambda_by_the_element_that_moves": {"Ni": 0.03, "Ir": 0.05, "Zn": 0.05}, "three_lowest_branches_share_of_lambda_percent": 56, "most_strongly_coupled_share_of_the_zone_that_gives_half_of_lambda_percent": 37, "superconducting_temperature_K": 0.0, "superconducting_temperature_at_other_mu_star_K": {"0.10": 0, "0.16": 0}, "superconducting_temperature_anisotropic_K": 0.0, "sommerfeld_coefficient_with_phonon_enhancement_mJ_per_K2_per_mol_of_formula_units": 3.3, "states_of_both_spins_at_fermi_level_per_eV_per_atom": 0.31, "plasma_energy_eV": 5.1, "root_mean_square_fermi_speed_1e6_m_per_s": 0.64, "coupling_weighted_logarithmic_mean_phonon_energy_meV": 12, "coupling_weighted_root_mean_square_phonon_energy_meV": 16, "lambda_times_mean_square_phonon_energy_meV2": 31, "phonon_energy_below_which_half_of_lambda_lies_meV": 12, "highest_phonon_energy_meV": 36}, "ground_state": {"method": "r²SCAN", "program": "dft", "energy_above_hull_meV_per_atom": 0, "magnetic_order": "none"}, "notes_on_the_results": {"notes": ["The values aren't for the structure given, but for the one to which it relaxes again in PBEsol without spin–orbit coupling, where its volume is 1.0% smaller.", "With an eighth of the points on the mesh for the Fermi surface, λ comes out within 1%. The full mesh's density of states is within 3% of the converged one. The phonons' own mesh wasn't refined. At q = (0.5, 0, 0), q = (0.5, 0, 0.5), q = (0.5, 0.5, 0) and q = (0.5, 0.5, 0.5) in the reciprocal axes of the cell that is given, where a distortion would double the primitive cell, the phonons are merely interpolated, so an instability there could be missed.", "The remaining notes are on the crystal's structure and ground state.", "Learned potentials relaxed some other structures of this formula and put them higher, and DFT didn't calculate them, so one may still be lower."]}, "run_times": {"this_property": ["PBEsol single point (4 atoms, 160 k-points): 5 s on 4 vCPUs (Intel Xeon).", "PBEsol relaxation, 2 runs (4 atoms): 9 s (768 k-points, 4 steps) and 30 s (4,312 k-points, 5 steps) on 4 vCPUs (Intel Xeon).", "PBEsol+SOC DFPT electron–phonon coupling with its ground state, Boltzmann resistivity and Eliashberg equations (4 atoms, 972 k-points, 36-point q-mesh, 18,432-point fine k- and q-mesh): 18 min on 60 vCPUs (Intel Xeon).", "Together these used 18 vCPU-hours."]}}